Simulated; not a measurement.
{"formula": "RbTi2(PO4)3", "space_group": "R-3c", "property": "relaxed structure and ground state", "method": {"name": "rev-vdW-DF2", "program": "VASP 6.6.1", "in_general": "The crystal is relaxed with density functional theory in VASP, a plane-wave PAW code, using rev-vdW-DF2, a nonlocal van der Waals functional, with spin. DFT starts from a learned potential's guess (PET-MAD or PET-OMat) where that lies near the starting structure, and from the starting structure too where the guess goes far. A few collinear magnetic orders are tried wherever a moment survives, and the relaxation keeps the starting symmetry unless such an order lowers it. All this is at 0 K, for perfectly ordered crystals, without zero-point energy, spin–orbit coupling or a Hubbard U. VASP gives the energies, forces and stresses, and our own optimiser moves the atoms and the cell, with the stress corrected for the finite cutoff."}, "structure": {"cell": {"a": 8.357, "c": 23.774}, "sites": [["Rb", "6b", 0, 0, 0], ["Ti", "12c", 0, 0, 0.151], ["P", "18e", 0.2786, 0, 0.25], ["O", "36f", 0.0319, 0.201, 0.8978], ["O", "36f", 0.0677, 0.2128, 0.1994]], "relaxed_in": "rev-vdW-DF2", "starting_structure": "a measured one from the Crystallography Open Database", "before_relaxation": {"space_group": "R-3c", "cell": {"a": 8.29, "c": 23.53}, "sites": [["Rb", "6b", 0, 0, 0], ["Ti", "12c", 0, 0, 0.1514], ["P", "18e", 0.2804, 0, 0.25], ["O", "36f", 0.0304, 0.2008, 0.8982], ["O", "36f", 0.0657, 0.2126, 0.1993]]}}, "values": {"volume_Å3_per_atom": 13.31, "density_g_per_cm3": 3.23, "formation_energy_eV_per_atom": -2.672, "band_gap_eV": 2.78, "least_direct_gap_eV": 2.81, "magnetic_order": "none"}, "measured": ["Measured at 295 K: a = 8.290 Å and c = 23.530 Å (Duhlev, Acta Crystallographica C, 1994; COD 2010095). The relaxed volume is 2.7% larger. In the measured cell, the relaxed fractional coordinates put every atom within 0.02 Å of its measured place."], "notes_on_the_results": {"notes": ["Relaxed RbTi₂(PO₄)₃: space group R-3c, 36 atoms in the primitive cell, 13.31 Å³ per atom, 3.23 g/cm³", "Neighbours: Rb has 12 O (6 at 2.89 and 6 at 3.39 Å) [6 more O at 4.03 Å]. Ti has 6 O at 1.95 Å [TiO₆ octahedron, angles 86 to 97°]. P has 4 O at 1.54 Å. O1 has 1 P at 1.54 Å, 1 Ti at 1.95 Å (P–O–Ti 160°) and 1 Rb at 2.89 Å. O2 has 1 P at 1.54 Å, 1 Ti at 1.95 Å (P–O–Ti 143°) and 1 Rb at 3.39 Å. The shortest Rb–Ti distance is 3.59 Å and Rb–P 3.63 Å.", "Formation energy: −2.672 eV per atom, from bcc Rb (space group Im-3m), ω-Ti (space group P6/mmm; rev-vdW-DF2 puts this form 11 meV per atom lower than hcp Ti), black P (space group Cmce; measured enthalpies usually start from red P or else from white P, which lies higher) and O₂ molecules.", "Magnetism: no moments survive from a start with parallel spins.", "Band gap (rev-vdW-DF2): 2.78 eV, indirect, from Γ to a point near k = (0, 0, 0.86). At their nearest, the two edges' k-points lie 0.23 Å⁻¹ apart. The least direct gap is 2.81 eV, at a point near k = (0, 0, 0.6). Here k is in the reciprocal axes of the conventional cell."]}, "run_times": {"this_calculation": ["The learned potential PET-MAD, first guess at the structure, which DFT may not use (36 atoms): 12 s on 4 vCPUs (Intel Xeon).", "VASP, rev-vdW-DF2 single point, 2 runs (36 atoms): 3.8 min (50 k-points) and 6.1 min (16 k-points, spin-polarised, light settings) on 32 vCPUs.", "The learned potential PET-OMat, finite-difference Hessian to precondition DFT's relaxation (36 atoms): 12 s on 4 vCPUs (AMD EPYC).", "VASP, rev-vdW-DF2 relaxation (36 atoms, 16 k-points, 3 steps): 5.8 min on 32 vCPUs (AMD EPYC).", "VASP, rev-vdW-DF2 single point with band energies (36 atoms, 25 k-points, bands at 53 k-points): 23 min on 32 vCPUs (AMD EPYC).", "Together these used 20 vCPU-hours."]}}